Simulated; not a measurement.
{"formula": "AgCuF4", "space_group": "C2/c", "property": "elastic stiffness", "method": {"name": "r²SCAN, from the stresses under strains of about 1% with the atoms relaxed, at 0 K", "program": "dft", "known_error": "In our tests of r²SCAN on semiconductors and insulators without moments, the bulk modulus was typically 6% from the measured one (167 crystals), and the shear modulus 4%, mostly too high (57). The strained cells have tetrahedra with Blöchl's correction."}, "notes": ["The constants are the independent ones, in Voigt's notation, with x along a and y in the plane of a and b.", "The first three moduli are a polycrystal's, as Hill's means of Reuss's and Voigt's bounds, and they give the sound speeds and the Debye temperature. The hydrostatic bulk modulus is a single crystal's, in the limit of zero pressure. The minimum conductivity is Cahill's estimate of what vibrations alone would carry in the same solid fully disordered, at high temperature, and isn't the crystal's.", "An elastically stable crystal can still have unstable vibrations."], "caution": "The crystal's structure or ground state is in some doubt; see the notes after the results.", "structure": {"cell": {"a": 6.941, "b": 10.234, "c": 5.447, "beta": 128.62}, "sites": [["Ag", "4e", 0, 0.1324, 0.25], ["Cu", "4e", 0, 0.61, 0.25], ["F", "8f", 0.1533, 0.2689, 0.6886], ["F", "8f", 0.2112, 0.4896, 0.2959]], "relaxed_in": "r²SCAN", "starting_structure": "a calculated one from the Alexandria database"}, "values": {"bulk_modulus_GPa": 60.7, "shear_modulus_GPa": 19.3, "young_modulus_GPa": 52.3, "poisson_ratio": 0.36, "elastically_stable": true, "elastic_constants_GPa": {"C11": 121, "C12": 45.7, "C13": 57.5, "C22": 80.8, "C23": 44.7, "C33": 68.5, "C44": 16.2, "C55": 18.8, "C66": 25.2, "C15": 1.1, "C25": -2.4, "C35": 0.4, "C46": -0.3}, "density_g_per_cm3": 5.44, "hydrostatic_bulk_modulus_GPa": 58.5, "bulk_modulus_bounds_GPa": [58.5, 62.9], "shear_modulus_bounds_GPa": [18.4, 20.2], "universal_anisotropy_index": 0.58, "bulk_over_shear_modulus": 3.15, "young_moduli_along_x_y_z_GPa": [71.4, 50.3, 32.8], "linear_compressibilities_along_x_y_z_per_TPa": [1.47, 6.53, 9.1], "longitudinal_sound_speed_km_per_s": 3.99, "transverse_sound_speed_km_per_s": 1.88, "mean_sound_speed_km_per_s": 2.12, "debye_temperature_K": 271, "minimum_lattice_thermal_conductivity_W_per_m_K": 0.8}, "ground_state": {"method": "r²SCAN", "program": "dft", "energy_above_hull_meV_per_atom": 76, "magnetic_order": "none"}, "notes_on_the_results": {"notes": ["The remaining notes are on the crystal's structure and ground state.", "Another structure of this formula, one built by analogy with a form of AgAuF₄, in space group I4/mcm, lies 28 meV per atom below the crystal.", "In r²SCAN, a gap as narrow as this crystal's is often half the real one, or less."]}, "run_times": {"this_property": ["r²SCAN relaxation in a fixed cell for the elastic constants, 9 runs (12 atoms, 13×13×13 k-mesh): from 62 s (2 steps) to 1.9 min (6 steps) on 16 vCPUs (Intel Xeon), summing to 12 min.", "r²SCAN single point for the elastic constants (12 atoms, 13×13×13 k-mesh): 33 s on 16 vCPUs (Intel Xeon).", "Together these used 3.2 vCPU-hours."]}}